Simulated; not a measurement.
{"formula": "RuMo2Se4", "space_group": "P-1", "property": "point defect", "of": {"defect": "N on Se's site", "site": ["Se", "2i", 0.3705, 0.6265, 0.2716]}, "method": {"name": "r²SCAN supercell at one k-point, searched from several starting structures in PBEsol, corrected for its size, and set against HSE06's band edges", "program": "VASP 6.6.1, with our DFT code for the band edges and the permittivity, and pydefect 0.10.1 for the correction", "known_error": "Twenty-four acceptors' levels were 0.26 eV from measured ones on average, and mostly too deep; formation energies were 0.5 eV off for Schottky and Frenkel pairs, nearly all in halides, and a like calculation of neutral oxygen vacancies was 0.8 eV off."}, "notes": ["This method has missed carriers that trap themselves on low-spin Co in its oxides, so it may miss one on Ru here, and a level near a band edge may in truth be deeper.", "N₂ is taken as no richer than at 1000 K and 1 bar, and all else is at 0 K.", "Only the nearest neighbours are listed, so longer bonds may be left out."], "caution": "Some of these results are doubtful; see the notes after them.", "values": {"host_band_gap_eV": 0.91, "stable_charges": [0, -1], "further_charges_may_be_stable": true, "transition_levels": [{"charges": "0/-1", "above_valence_band_eV": 0.33, "below_conduction_band_eV": 0.59}], "formation_energy_with_fermi_level_at_valence_band_top_eV": {"0": 2.22, "-1": 2.55}, "formation_energy_with_fermi_level_in_mid_gap_eV": 2.09, "growth_for_these_energies": {"favours_the_defect": "most", "chemical_potentials_from_elements_at_0_K_eV": {"N": -1.03, "Se": -1.13}, "in_equilibrium_with": ["N₂ gas at 1000 K and 1 bar", "solid Mo₅N₆ (structure by analogy)", "solid MoRu₃ from the Materials Project"]}, "unpaired_electrons": {"0": 1, "-1": 0}, "capture_of_a_carrier": {"charge_before": 0, "captures": "electron", "zero_phonon_line_eV": 0.59, "relaxation_energy_eV": 0.09, "mean_phonon_energy_meV": 36, "huang_rhys_factor": 2.5, "classical_barrier_to_nonradiative_capture_eV": 0.69, "emission_peak_if_radiative_eV": 0.5, "emission_width_at_300_K_eV": 0.17}}, "structure": {"cell": {"a": 6.705, "b": 6.709, "c": 6.814, "alpha": 92.14, "beta": 94.38, "gamma": 94.02}, "sites": [["Ru", "2i", 0.0504, 0.4108, 0.238], ["Mo", "2i", 0.0845, 0.7625, 0.448], ["Mo", "2i", 0.2633, 0.4589, 0.5906], ["Se", "2i", 0.1222, 0.285, 0.8825], ["Se", "2i", 0.2304, 0.1311, 0.3809], ["Se", "2i", 0.2769, 0.7873, 0.7835], ["Se", "2i", 0.3705, 0.6265, 0.2716]], "relaxed_in": "r²SCAN", "starting_structure": "a calculated one from the Materials Project"}, "ground_state": {"method": "r²SCAN", "program": "our DFT code", "energy_above_hull_meV_per_atom": 0, "magnetic_order": "none"}, "notes_on_the_results": {"notes": ["Charges from +1 to −1 were calculated, in a supercell of 56 atoms whose images lie 10.9 Å apart. There, at one mean-value k-point, away from Γ, VASP relaxed eleven defect structures with PBEsol, and then, with r²SCAN, the best at each charge that the defect held. A relaxation stops, often at its first step in the second functional, once it is predicted to gain under 4 meV more in the first or 8 meV in the second, and that gain is counted. One that runs out of steps may have up to 50 meV left. The size correction (after Kumagai and Oba) uses a static permittivity of 13.6 to 18.0 by axis. Of three sites it is on the one that is lowest at a charge of −1, by 0.04 and 0.32 eV in PBEsol. Its other charges were started only there, and on another site its levels may differ. Of the four sites that Se has, only three were calculated.", "Aligned by the mean electrostatic potential, HSE06's valence-band top lies 0.16 eV below r²SCAN's, and its conduction-band bottom 0.16 eV above r²SCAN's, whose gap is 0.59 eV with the supercell's settings. Unless it is said below, a deep level stays put while those edges move, so its depth changes by that edge's shift.", "At a charge of −1, it has 3 Mo at 2.04 to 2.37 Å and 1 Ru at 2.18 Å, where Se had 1 Ru at 2.49 Å and 3 Mo at 2.54 to 2.67 Å, and lies 0.6 Å off the site. At a charge of 0, with one unpaired electron and 57% of the atoms' spin on three Mo and one Ru, it has 3 Mo at 1.98 to 2.31 Å and 1 Ru at 2.22 Å, where Se had 1 Ru at 2.49 Å and 3 Mo at 2.54 to 2.67 Å, and lies 0.7 Å off the site. At a charge of +1, it has 3 Mo at 1.93 to 2.51 Å and 1 Ru at 2.19 Å, where Se had 1 Ru at 2.49 Å and 3 Mo at 2.54 to 2.67 Å, and lies 0.8 Å off the site.", "At a charge of 0 the defect can capture an electron from the conduction-band bottom, which frees 0.59 eV. The atoms then move, by 1.1 amu^½ Å in mass-weighted distance, and give 0.09 eV to phonons, so the emission peaks at 0.50 eV. By the forces that set off that motion, the phonons' mean energy is 36 meV, and so the Huang–Rhys factor is 2.5. That makes the band 0.13 eV wide at half its height in the cold, and 0.17 eV at 300 K. The two states' parabolas cross 0.69 eV up, which is the classical barrier to capture without light. Any error in HSE06's gap passes into these energies. Stiff modes rule the phonons' mean energy, so the Huang–Rhys factor is a lower bound. In our tests in GaN, this method's emission peaks were 0.15 to 0.9 eV too low.", "The energy at a charge of +1 turns on whether one of its orbitals shifts with a band edge from r²SCAN to HSE06, so neither that nor its levels are settled. Whether a charge more positive than 0 is stable isn't known, since that turns on an energy that this method can't give.", "These numbers aren't settled, and are only for information. With the Fermi level at the valence-band top, the formation energy came out at 2.10 eV at a charge of +1. Counted from the valence-band top, the runs put the level (+1/0) at 0.12 eV.", "The remaining notes are on the crystal's structure and ground state.", "At its size, the gap in r²SCAN is typically 20 to 40% too narrow, by our tests, and can be under half the real one."]}, "run_times": {"this_property": ["Our DFT code, r²SCAN single point (14 atoms, 36 k-points): 13 s on 4 vCPUs (AMD EPYC).", "Our DFT code, HSE06 single point with band energies (14 atoms, 48 k-points, bands at 1 k-point): 6.0 min on 16 vCPUs (AMD EPYC).", "Our DFT code, HSE06 single point (14 atoms, 48 k-points): 3.4 min on 16 vCPUs (Intel Xeon).", "Our DFT code, r²SCAN single point with band energies (14 atoms, 72 k-points, bands at 4 k-points): 12 s on 16 vCPUs (Intel Xeon).", "Our DFT code, r²SCAN DFPT Γ-point phonons, permittivity and Born charges with their ground state (14 atoms, 128 k-points, further k-points of its own for the field's response): 6.6 min on 16 vCPUs (AMD EPYC).", "pydefect, finite-size charge corrections, 12 runs: 3 s each on 4 vCPUs (AMD EPYC), summing to 36 s.", "Its runs, timed or not, include those on the perfect crystal, and any on an element, but not those behind its hull of competing phases."]}}